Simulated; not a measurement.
{"material": "amorphous SiO₂/largely crystalline HfO₂ with an oxide layer of Tl, at 10.9×10¹⁴ cations/cm²", "family": "thinner and thicker dipole layers between amorphous silica and largely crystalline hafnia", "design": {"dopant": "Tl", "codopant": null, "share": 50, "cations": 12}, "added_cations_1e14_per_cm2": {"Tl": 10.88}, "method": "Learned potentials made this structure. NEP89 quenched the two films, and PET-MAD relaxed them, and then, with every mass set to 25 u, melted the middle of the stack at 5000 K, held it at 3200 K for 4.5 ps, cooled it to 1400 K in 9 ps and then to 100 K, and relaxed it. r²SCAN at 500 eV (PAW, Γ point, dipole correction) then relaxed it for up to 12 steps, towards 0.12 eV/Å. Atoms tagged 0 stayed where the potentials put them, and those tagged 2 moved as one body. The undoped stacks' and crystalline oxides' values were calculated beforehand in the DFT code, with the same PAW files. A threshold shift is the vacuum step of a blank, which is the same stack with a layer of HfO₂, less this stack's. The blank's layer has as many cations as this one. What HSE06 adds to the blank is taken from a blank with eight. No cell was tested for whether bonds still join the silica to the hafnia.", "check_against_measurements": "At this dose the method failed its check. With La, Al and Y, mean shifts from the blank were 0.37 V off, where predicting no shift gives 0.29, though the three came out in the measured order. From the stack with no layer, which wasn't the check's zero, they were 0.20 V off. The measured values were interpolated or scaled from other doses, and the other elements and quantities are unchecked at this one. No measured shift was compared for Tl.", "limits": "There is no silicon channel, gate metal or fixed charge, and the layer was put at the interface by hand. The potentials have no explicit long-range electrostatics. PET-MAD's energies favour large dipoles more than r²SCAN's do, so it probably exaggerates differences between layers. The slab's free faces can set its gap. The melt's height is fixed by an assumed volume for each oxide, which the added thickness mostly repeats.", "note": "This is one small glass. Its step scatters from glass to glass by 0.6 to 1.2 V, depending on the layer, so only the mean of many is a prediction. A state's shares are as the DFT code divides it among the atoms, and another division would give other shares.", "zero_of_the_shifts": "The blank only adds HfO₂ to HfO₂, which should shift nothing, yet its vacuum step lies 0.41 ± 0.05 V from that of the stack with no layer, for an unknown cause. So the zero of these shifts is unsure by about that much, and those from the blank were mostly more negative than the measured ones.", "threshold_shift_of_all_cells_V": {"mean": -1.462, "standard_error": 0.076, "cells": 119, "mean_from_the_stack_with_no_layer": -1.042}, "r2SCAN": {"vacuum_step_hafnia_less_silica_eV": -0.976, "slab_gap_eV": 2.857, "highest_filled_state_shares": {"O": 0.56, "Si": 0.0, "Hf": 0.03, "Tl": 0.41}, "lowest_empty_state_shares": {"O": 0.34, "Si": 0.0, "Hf": 0.24, "Tl": 0.42}, "threshold_shift_V": -0.908, "largest_force_left_eV_per_angstrom": 1.744, "dopants": {"Tl": {"effective_coordination_number": 3.48, "oxygen_bond_angstrom": 2.614, "share_of_its_oxygens_on_Si": 0.41, "share_of_its_oxygens_on_Hf": 0.69}}, "Si_O_Si_bridges": 44, "oxygens_on_one_Si": 8, "O_O_bonds": 0}, "structure_from_the_learned_potentials": {"cell_angstrom": [10.5, 10.5, 31.0], "elements": "O O O Si O O O Si Si Si O O O O Si O O O O O O O O O O Si Si O O O Si Si O Si O O Si O O O Si Si Si O Si O O Si O O O O O O O O Si O Si O O Si Si O Si O Si Si O Si O O O Hf O O Hf O O Hf O O O Hf O O Hf Hf Hf O O Hf Hf O O O Hf Hf O O O O O O O Hf O Hf Hf Hf O O O O O O O Hf O O Hf O O Hf O Hf O O O Hf Hf O Hf O O O O O O O O Hf Hf O O O Tl Tl O O Tl Tl O Tl Tl Tl Tl Tl Tl Tl O Tl", "tags": "100111011010110110000010100110101110001000001010011100100010110000110111221221111112122221112211212222122111121212221111221121111111212112222121111111111111111111", "positions_angstrom": [[7.218, 0.261, 12.395], [8.244, 7.063, 5.473], [1.873, 1.411, 7.292], [4.0, 2.35, 13.563], [1.103, 3.784, 13.018], [2.637, 6.317, 10.405], [1.326, 9.439, 7.561], [6.922, 5.915, 11.216], [9.797, 2.499, 9.965], [7.905, 9.722, 8.768], [9.642, 9.933, 12.519], [9.821, 8.393, 6.751], [7.874, 6.753, 12.201], [4.781, 3.872, 10.774], [4.308, 3.884, 6.681], [2.334, 10.143, 12.535], [2.355, 3.808, 10.275], [9.495, 9.501, 9.098], [7.973, 9.884, 5.557], [5.726, 4.216, 5.958], [7.394, 2.097, 5.825], [3.8, 10.243, 7.786], [1.354, 0.948, 14.535], [7.485, 3.846, 7.874], [7.443, 5.915, 9.658], [7.238, 3.66, 6.261], [0.405, 1.994, 7.041], [0.545, 2.323, 10.983], [7.066, 4.332, 11.738], [1.698, 5.361, 8.028], [3.771, 6.525, 11.605], [2.68, 9.256, 8.409], [5.511, 2.664, 13.038], [3.341, 9.594, 11.407], [8.834, 1.39, 10.677], [7.784, 0.582, 7.887], [1.443, 4.853, 6.497], [3.001, 4.612, 5.987], [9.105, 1.954, 13.282], [8.394, 4.509, 5.483], [8.338, 4.94, 8.732], [3.43, 1.327, 7.682], [1.965, 6.646, 8.967], [0.536, 7.417, 9.024], [6.261, 0.322, 11.077], [4.382, 4.26, 8.285], [9.241, 4.038, 9.8], [0.031, 8.687, 8.154], [7.431, 8.528, 7.73], [2.526, 9.631, 9.995], [3.674, 8.112, 11.906], [4.744, 10.391, 11.366], [0.649, 3.451, 6.404], [0.347, 5.81, 5.694], [6.894, 9.788, 10.002], [4.195, 2.248, 6.594], [9.213, 5.822, 6.009], [9.158, 5.789, 7.636], [5.97, 3.162, 11.567], [9.852, 1.128, 6.161], [3.271, 5.898, 15.978], [2.578, 10.482, 14.117], [8.248, 0.815, 6.333], [3.086, 7.684, 8.348], [8.273, 8.459, 6.314], [10.147, 2.132, 8.437], [1.766, 3.131, 11.655], [3.794, 3.469, 9.592], [3.798, 1.894, 9.154], [8.823, 0.767, 12.218], [2.672, 9.194, 15.055], [5.355, 6.366, 11.225], [9.096, 1.169, 23.252], [5.172, 10.006, 23.952], [9.744, 1.813, 16.241], [3.899, 2.863, 25.15], [5.372, 6.326, 23.64], [7.825, 0.193, 18.81], [9.442, 7.985, 22.821], [7.38, 4.106, 21.378], [2.187, 1.811, 18.362], [0.501, 2.552, 21.587], [8.724, 7.869, 19.032], [2.792, 7.889, 24.896], [6.296, 1.879, 10.64], [1.004, 4.539, 23.457], [5.266, 2.793, 23.61], [7.726, 1.126, 24.788], [0.334, 6.535, 23.44], [2.786, 9.822, 20.707], [6.252, 8.237, 20.122], [8.914, 0.714, 20.384], [2.552, 4.542, 24.759], [3.353, 9.844, 25.345], [8.775, 3.9, 22.933], [7.099, 6.987, 22.617], [10.434, 2.737, 23.716], [3.753, 4.167, 20.98], [5.971, 8.274, 24.441], [6.82, 6.114, 25.137], [3.758, 4.446, 23.114], [6.286, 4.512, 23.233], [6.27, 7.003, 17.701], [8.686, 9.647, 24.75], [1.098, 8.484, 23.987], [0.448, 2.53, 17.656], [8.285, 2.636, 20.512], [1.673, 1.036, 20.391], [0.188, 4.315, 20.689], [7.947, 7.748, 24.311], [1.038, 3.694, 15.878], [9.095, 2.796, 25.269], [0.655, 6.397, 14.385], [1.421, 2.872, 25.322], [1.522, 6.298, 25.201], [1.076, 0.88, 23.781], [3.155, 2.276, 20.853], [8.265, 7.572, 21.005], [8.217, 9.615, 21.411], [4.596, 6.232, 21.443], [10.183, 9.976, 23.188], [3.826, 7.916, 23.238], [0.19, 10.396, 21.314], [0.107, 2.402, 14.54], [6.11, 0.183, 25.527], [5.38, 6.414, 19.391], [9.569, 5.829, 21.357], [10.451, 1.152, 19.122], [3.569, 3.454, 14.622], [3.108, 7.862, 21.202], [2.171, 5.131, 14.532], [3.974, 0.853, 14.225], [7.858, 4.44, 24.635], [1.528, 7.017, 21.818], [6.389, 1.065, 23.223], [2.002, 4.831, 20.322], [4.6, 4.565, 19.195], [6.62, 2.879, 25.118], [9.25, 6.172, 24.647], [3.776, 1.067, 23.274], [3.977, 6.154, 25.159], [7.024, 8.859, 18.412], [2.651, 1.262, 24.92], [5.602, 3.106, 21.458], [3.017, 2.28, 12.252], [3.318, 5.704, 12.9], [7.978, 8.659, 13.802], [8.638, 5.843, 17.59], [3.568, 7.407, 19.289], [5.807, 9.723, 17.069], [0.32, 7.872, 11.944], [1.837, 6.228, 17.968], [10.279, 4.012, 18.779], [0.459, 8.343, 15.713], [4.11, 2.828, 17.406], [5.474, 5.112, 15.419], [4.967, 8.279, 15.17], [7.125, 1.356, 16.644], [5.242, 0.796, 20.471], [3.346, 9.64, 17.769], [7.184, 5.656, 20.163], [8.979, 5.17, 13.786]]}, "structure_after_r2SCAN": {"cell_angstrom": [10.5, 10.5, 31.0], "elements": "O O O Si O O O Si Si Si O O O O Si O O O O O O O O O O Si Si O O O Si Si O Si O O Si O O O Si Si Si O Si O O Si O O O O O O O O Si O Si O O Si Si O Si O Si Si O Si O O O Hf O O Hf O O Hf O O O Hf O O Hf Hf Hf O O Hf Hf O O O Hf Hf O O O O O O O Hf O Hf Hf Hf O O O O O O O Hf O O Hf O O Hf O Hf O O O Hf Hf O Hf O O O O O O O O Hf Hf O O O Tl Tl O O Tl Tl O Tl Tl Tl Tl Tl Tl Tl O Tl", "tags": "100111011010110110000010100110101110001000001010011100100010110000110111221221111112122221112211212222122111121212221111221121111111212112222121111111111111111111", "positions_angstrom": [[7.143, 0.326, 12.374], [8.244, 7.063, 5.473], [1.873, 1.411, 7.292], [3.91, 2.529, 13.54], [1.04, 4.004, 12.842], [2.591, 6.329, 10.419], [1.326, 9.439, 7.561], [6.869, 6.01, 11.142], [9.77, 2.496, 9.954], [7.905, 9.722, 8.768], [9.565, 10.093, 12.654], [9.821, 8.393, 6.751], [7.728, 6.926, 12.131], [4.702, 3.911, 10.781], [4.308, 3.884, 6.681], [2.292, 10.223, 12.532], [2.29, 3.823, 10.164], [9.495, 9.501, 9.098], [7.973, 9.884, 5.557], [5.726, 4.216, 5.958], [7.394, 2.097, 5.825], [3.8, 10.243, 7.786], [1.189, 1.22, 14.363], [7.485, 3.846, 7.874], [7.463, 5.955, 9.618], [7.238, 3.66, 6.261], [0.405, 1.994, 7.041], [0.511, 2.327, 10.982], [6.985, 4.452, 11.723], [1.698, 5.361, 8.028], [3.767, 6.635, 11.536], [2.68, 9.256, 8.409], [5.451, 2.76, 13.033], [3.301, 9.691, 11.396], [8.801, 1.378, 10.633], [7.784, 0.582, 7.887], [1.443, 4.853, 6.497], [3.001, 4.612, 5.987], [8.938, 2.174, 13.146], [8.394, 4.509, 5.483], [8.338, 4.94, 8.732], [3.43, 1.327, 7.682], [1.965, 6.646, 8.967], [0.536, 7.417, 9.024], [6.218, 0.399, 11.039], [4.382, 4.26, 8.285], [9.229, 4.043, 9.802], [0.031, 8.687, 8.154], [7.431, 8.528, 7.73], [2.491, 9.681, 9.979], [3.665, 8.208, 11.847], [4.69, 10.504, 11.32], [0.649, 3.451, 6.404], [0.347, 5.81, 5.694], [6.867, 9.842, 9.984], [4.195, 2.248, 6.594], [9.213, 5.822, 6.009], [9.158, 5.789, 7.636], [5.928, 3.243, 11.561], [9.852, 1.128, 6.161], [3.105, 5.997, 15.933], [2.415, 10.704, 14.091], [8.248, 0.815, 6.333], [3.086, 7.684, 8.348], [8.273, 8.459, 6.314], [10.147, 2.132, 8.437], [1.71, 3.221, 11.575], [3.764, 3.474, 9.574], [3.798, 1.894, 9.154], [8.729, 0.872, 12.216], [2.427, 9.522, 15.177], [5.304, 6.463, 11.014], [8.468, 2.407, 23.004], [4.545, 11.244, 23.704], [9.483, 2.355, 16.046], [3.271, 4.101, 24.902], [4.744, 7.564, 23.392], [7.222, 1.514, 18.719], [8.814, 9.185, 22.564], [6.797, 5.455, 21.132], [1.692, 2.676, 18.185], [-0.171, 3.744, 21.331], [8.244, 9.122, 18.787], [2.164, 9.127, 24.648], [6.286, 1.968, 10.631], [0.376, 5.777, 23.209], [4.638, 4.031, 23.362], [7.098, 2.364, 24.54], [-0.293, 7.773, 23.192], [2.242, 11.046, 20.547], [5.78, 9.504, 19.868], [8.361, 2.047, 20.271], [1.924, 5.78, 24.511], [2.725, 11.082, 25.097], [8.154, 5.149, 22.706], [6.484, 8.196, 22.35], [9.806, 3.975, 23.469], [3.106, 5.438, 20.736], [5.344, 9.512, 24.193], [6.193, 7.352, 24.889], [3.13, 5.684, 22.866], [5.659, 5.75, 22.985], [5.624, 8.385, 17.457], [8.058, 10.885, 24.502], [0.47, 9.722, 23.739], [0.014, 3.423, 17.414], [7.834, 4.08, 20.229], [1.142, 2.21, 20.202], [-0.534, 5.413, 20.283], [7.319, 8.986, 24.063], [0.814, 4.129, 15.567], [8.467, 4.034, 25.021], [0.661, 6.767, 14.144], [0.793, 4.11, 25.074], [0.895, 7.535, 24.953], [0.448, 2.118, 23.533], [2.538, 3.546, 20.648], [7.659, 8.836, 20.77], [7.684, 10.885, 21.234], [3.965, 7.514, 21.19], [9.556, 11.214, 22.94], [3.198, 9.154, 22.99], [-0.378, 11.597, 21.107], [-0.061, 2.678, 14.36], [5.482, 1.421, 25.279], [4.76, 7.765, 19.148], [8.834, 6.945, 20.948], [9.852, 2.314, 18.973], [3.478, 3.669, 14.549], [2.438, 9.085, 20.98], [2.047, 5.375, 14.403], [3.822, 1.045, 14.217], [7.23, 5.678, 24.387], [0.831, 8.257, 21.541], [5.761, 2.303, 22.975], [1.308, 6.006, 20.111], [3.883, 5.946, 18.931], [5.992, 4.116, 24.87], [8.623, 7.41, 24.399], [3.148, 2.305, 23.026], [3.349, 7.392, 24.911], [6.674, 10.19, 18.161], [2.023, 2.5, 24.672], [5.024, 4.404, 21.162], [2.953, 2.406, 12.216], [3.425, 5.83, 12.876], [7.829, 8.765, 13.857], [7.925, 7.012, 17.454], [2.951, 8.735, 19.035], [6.112, 10.804, 16.437], [0.15, 8.04, 11.801], [1.546, 7.065, 17.71], [9.847, 5.07, 18.321], [0.124, 8.788, 15.411], [3.869, 3.921, 17.37], [5.268, 5.698, 14.88], [5.028, 9.046, 15.172], [6.847, 2.428, 16.042], [4.673, 2.068, 20.229], [2.975, 10.768, 17.517], [6.539, 6.911, 19.812], [8.965, 5.504, 13.698]]}, "run_times": ["melt and quench of 2 cells with the learned potential PET-MAD, 64 runs (162 atoms): 2,665 to 5,609 s each on 4 vCPUs (AMD EPYC, Intel Xeon).", "r²SCAN relaxation, 119 runs (162 atoms): 107 to 829 s each on 16 vCPUs (AMD EPYC, Intel Xeon).", "HSE06 single point, 4 runs (162 atoms): 426 to 900 s each on 16 vCPUs (AMD EPYC, Intel Xeon)."]}